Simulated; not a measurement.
{"formula": "Gd3CmZr4O14", "space_group": "R-3m", "property": "electric field gradients and quadrupole couplings", "method": {"name": "r²SCAN", "program": "dft", "known_error": "In our tests on 74 crystals, none a known magnet or with a U, 83 quadrupole couplings lay typically 10% from the measured ones, but small ones can be far off, and in four salts with nearly degenerate d orbitals Fe's Mössbauer splittings were mostly 1.6 to 3 times too large."}, "notes": ["The gradients are for atoms at rest. Vzz is the tensor's principal value of largest size. A coupling is the size of eQVzz/h, for the isotope's tabulated quadrupole moment Q (Stone, IAEA, INDC(NDS)-0833, 2021). A site's number counts its element's sites in the structure's order.", "Spin–orbit coupling is left out, which can move the gradients at and beside Gd and Cm. In our tests it moved some heavy elements' by next to nothing, and Bi's in Bi₂Se₃ by over half.", "The gradient at Gd is less sure than the known error says: in our tests on three metals, Gd's was 0.4 to 1.6 times the measured one.", "The gradients are those of the magnetic state, whose order, uneven filling of the orbitals or slight distortion can give a site a gradient or an asymmetry that the structure's symmetry forbids. Where it makes a site's atoms differ, the largest is given. An NQR line leaves out the hyperfine field of that order, which would split it.", "The remaining notes are on the crystal's structure and ground state.", "Nearly all the compounds of Cm from which the hull is built are copies of like elements' compounds, so a missing competing phase is likelier than usual.", "The gap in r²SCAN is typically 20 to 30% too narrow, by our tests.", "With spin–orbit coupling a gap in r²SCAN is usually too narrow, so it needn't be nearer the real one than the gap without.", "r²SCAN can choose the wrong magnetic order, or give one to a crystal that really has none."], "caution": "Some of these results are doubtful; see the notes after them.", "values": {"sites": {"Gd": {"Vzz_1e21_V_per_m2": -20.9, "asymmetry": 0.04, "isotope": "155Gd", "quadrupole_coupling_size_MHz": 643, "highest_NQR_line_MHz": 321}, "Cm": {"Vzz_1e21_V_per_m2": null}, "Zr1": {"Vzz_1e21_V_per_m2": 15.1, "asymmetry": 0.0, "isotope": "91Zr", "quadrupole_coupling_size_MHz": 64.1, "highest_NQR_line_MHz": 19.2}, "Zr2": {"Vzz_1e21_V_per_m2": 15.1, "asymmetry": 0.06, "isotope": "91Zr", "quadrupole_coupling_size_MHz": 64.1, "highest_NQR_line_MHz": 19.2}, "O1": {"Vzz_1e21_V_per_m2": 0.183, "asymmetry": 0.0, "Vzz_axis": "along c (towards a neighbouring Cm)", "isotope": "17O", "quadrupole_coupling_size_MHz": 0.113, "highest_NQR_line_MHz": 0.034}, "O2": {"Vzz_1e21_V_per_m2": -2.64, "asymmetry": 0.97, "isotope": "17O", "quadrupole_coupling_size_MHz": 1.64, "highest_NQR_line_MHz": 0.435}, "O3": {"Vzz_1e21_V_per_m2": 2.64, "asymmetry": 0.91, "Vzz_axis": "at 64° to its shortest bond (to Zr)", "isotope": "17O", "quadrupole_coupling_size_MHz": 1.64, "highest_NQR_line_MHz": 0.439}}}, "structure": {"cell": {"a": 7.495, "c": 18.352}, "sites": [["Gd", "9d", 0.5, 0, 0.5], ["Cm", "3a", 0, 0, 0], ["Zr", "3b", 0, 0, 0.5], ["Zr", "9e", 0.5, 0, 0], ["O", "6c", 0, 0, 0.1271], ["O", "18h", 0.1414, 0.8586, 0.4457], ["O", "18h", 0.141, 0.859, 0.6962]], "relaxed_in": "r²SCAN", "starting_structure": "a guess, made by putting other elements into another crystal's structure, with its cell estimated from like compounds, by learned potentials and a fit to DFT's volumes"}, "ground_state": {"method": "r²SCAN", "program": "dft", "energy_above_hull_meV_per_atom": 14, "magnetic_order": "ferrimagnetic", "kind_of_order_is_decided_in_this_method": false}, "notes_on_the_results": {"notes": ["In 10²¹ V/m², Vzz comes out as −35.4 (asymmetry 0.00) at Cm. That isn't given as a value, since the f shell may be partly filled, and this calculation can't be relied on for which of its orbitals are filled.", "By Löwdin's projections, O1's p orbital along the axis of Vzz holds 1.65 electrons, and the two across it 1.66 each on average; O2's p orbital along the axis of Vzz holds 1.68 electrons, and the two across it 1.67 each on average; O3's p orbital along the axis of Vzz holds 1.65 electrons, and the two across it 1.68 each on average. These counts move charge from anions to cations, so they compare only between sites with like neighbours, and to about 0.03 electron. In our tests an imbalance of under 0.2 electron followed the gradient poorly.", "Where the asymmetry is near 1, Vzz's sign and axis say little.", "The remaining notes are on the crystal's structure and ground state.", "The magnetic order is undecided, since the lowest states are too close to rank with confidence."]}, "run_times": {"this_property": ["r²SCAN single point with electric field gradients (22 atoms, 128 k-points, spin-polarised): 34 s on 16 vCPUs (Intel Xeon).", "r²SCAN single point (22 atoms, 128 k-points, spin-polarised): 32 s on 16 vCPUs (Intel Xeon).", "Together these used 18 vCPU-minutes."]}}